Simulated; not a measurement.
{"formula": "ScHf2Ti3N6", "space_group": "C2/m", "property": "Bader charges", "method": {"name": "r²SCAN, with Bader's analysis of the density", "program": "our DFT code", "known_error": "In our tests on over 100 crystals, our DFT code's and VASP's mean charges of an element differed by 0.01 e in the median, and by about 0.3 e at most, in perchlorates, where our DFT code's match a calculation with all the electrons."}, "notes": ["A Bader charge is not an oxidation state: in a salt it's usually smaller, and in an alloy it also counts how the atoms share the space.", "Our own script averages the atoms' charges, and gives any maximum of the density on a bond between two like atoms of a non-metal or metalloid to those atoms.", "Electrons between the atoms, as in an electride, count as an atom's unless the density has a maximum there.", "The values leave out spin–orbit coupling."], "values": {"mean_charges_e": {"Sc": 1.75, "Hf": 2.14, "Ti": 1.81, "N": -1.91}, "mean_basin_volumes_Å3": {"Sc": 8.4, "Hf": 10.5, "Ti": 8.2, "N": 12.0}}, "structure": {"cell": {"a": 13.479, "b": 3.103, "c": 6.187, "beta": 103}, "sites": [["Sc", "2a", 0, 0, 0], ["Hf", "4i", 0.3353, 0, 0.6695], ["Ti", "2c", 0, 0, 0.5], ["Ti", "4i", 0.3362, 0, 0.1687], ["N", "4i", 0.1651, 0, 0.5878], ["N", "4i", 0.1692, 0, 0.0785], ["N", "4i", 0.4982, 0, 0.2558]], "relaxed_in": "r²SCAN", "starting_structure": "a calculated one from the Alexandria database"}, "ground_state": {"method": "r²SCAN", "program": "our DFT code", "energy_above_hull_meV_per_atom": 35, "magnetic_order": "none"}, "run_times": {"this_property": ["Our DFT code, r²SCAN single point with Bader charges (12 atoms, 756 k-points): 17 s on 16 vCPUs (AMD EPYC)."]}}